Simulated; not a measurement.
{"formula": "La8Zn2Si", "space_group": "C2/m", "property": "optical response and colour of a metal", "method": {"name": "r²SCAN", "program": "dft", "known_error": "In our tests on 21 metals, its reflectance near 633 nm missed the measured one by 4 percentage points in the median, but by 19 to 28 in copper, TiN and AuAl₂, and in an earlier test by 38 in VN."}, "notes": ["The spectrum is that of independent particles, without local fields or spin–orbit coupling. The free electrons' damping isn't calculated, but taken as 0.1 eV. The transitions between bands are smeared by 0.1 eV, and their lifetimes, which would smooth peaks and dips, are left out.", "A reflectance is a flat surface's at normal incidence, and the colour is that of its mirror reflection in daylight. They and ε are means over polarisations. The film is free-standing and has that mean ε, and the sunlight is AM1.5G. The sphere is far smaller than the wavelength, and a value for a range is a mean over photon energy.", "r²SCAN misplaces the f levels of La, so the transitions from or to them are unreliable.", "The lowest plasmon is taken as the first energy at which ε₁ rises through zero with an ε₂ under 2, or under 5 if that zero is sharp. The strongest peak of energy loss can lie far higher. Over 8 eV ε₁ often grazes zero, so the plasmon can be many eV wide, and another zero could have counted. Its energy hasn't been tested against measurement."], "values": {"unscreened_plasma_energy_of_free_electrons_eV": 2.19, "least_unscreened_plasma_energy_over_polarisations_eV": 1.95, "polarisation_of_plasmon_and_onset": "in the direction in which the crystal conducts best", "lowest_plasmon_eV": 11.19, "interband_onset_eV": null, "reflectance_percent": {"450 nm": 64, "550 nm": 66, "633 nm": 65, "650 nm": 65}, "permittivity_at_633_nm": {"ε1": -9.9, "ε2": 24}, "interband_ε2": {"0.5 eV": 89, "0.75 eV": 68, "1 eV": 51, "1.25 eV": 43, "1.5 eV": 35, "2 eV": 24, "3 eV": 9.9, "5 eV": 4.4}, "plasmonic_quality_−ε1/ε2_at_633_nm": 0.41, "colour_CIELAB": {"L*": 85, "a*": -1, "b*": 2, "C*": 2}, "sunlight_absorbed_by_an_opaque_piece_percent": 33, "daylight_through_a_10_nm_film_percent": 20, "width_of_hyperbolic_range_eV": 0.0, "absorption_of_a_small_sphere_in_water_um2_per_um3": {"400 to 700 nm": 16, "700 to 1350 nm": 3.7}, "mean_interband_ε2_from_800_to_2500_nm": 55}, "structure": {"cell": {"a": 19.139, "b": 5.218, "c": 7.293, "beta": 112.1}, "sites": [["La", "4i", 0.0881, 0, 0.4603], ["La", "4i", 0.1681, 0, 0.9947], ["La", "4i", 0.3002, 0, 0.6685], ["La", "4i", 0.4853, 0, 0.2208], ["Zn", "4i", 0.332, 0, 0.2874], ["Si", "2a", 0, 0, 0]], "relaxed_in": "r²SCAN", "starting_structure": "a calculated one from the Alexandria database"}, "ground_state": {"method": "r²SCAN", "program": "dft", "energy_above_hull_meV_per_atom": 50, "magnetic_order": "none"}, "notes_on_the_results": {"notes": ["The free electrons' plasma energy is 2.19 eV (2.5 nearly perpendicular to the bc plane, 2.1 at 9° from c and 2.0 along b). The plasmon is given for light polarised in the direction in which the crystal conducts best. That polarisation's ε₁ first rises through zero at 0.50 eV, but with an ε₂ of 100 that is too damped to count as a plasmon. The lowest zero that is sharp, or has little loss, is the plasmon at 11.19 eV.", "For light polarised in the direction in which the crystal conducts best, the ε₂ of the transitions between bands is already over 1 at 0.3 eV, the lowest energy that is looked at, so no onset is given. A clear window, in which it stays under 1 just above the plasmon, is looked for only where the plasmon lies under 5 eV.", "The absorption of a small sphere of it in water has no strong, clear peak between 0.5 and 5 eV, but rises to 119 μm² per μm³ by 5 eV. The sphere's plasmon needs ε₁ near −3.5 and a small ε₂.", "From 0.58 eV to 1.29 eV, ε₁ is negative for one polarisation and positive for another, and that is the widest of several such stretches. But to count as hyperbolic it has to be larger in size than ε₂ in both, and no such range is 0.05 eV wide. Within that stretch it comes nearest at 1.12 eV, where ε is −15 + 46i at 3° from a and 4.2 + 47i along b."]}, "run_times": {"this_property": ["r²SCAN single point with independent-particle optics (11 atoms, 200 k-points, 100-point k-mesh for the optics, 246 bands, k·p interpolation between the k-points): 66 s on 16 vCPUs (AMD EPYC)."]}}